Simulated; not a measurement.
{"formula": "C2H8Cl2CoN4S2", "space_group": "Cc", "property": "band gap", "method": {"name": "HSE06, without phonons or spin–orbit coupling", "program": "dft", "known_error": "In our tests on 44 magnetic insulators of 3d metals, HSE06 missed the measured gap, mostly an edge of absorption, by 0.7 eV on average, and was usually too wide."}, "notes": ["The least direct gap is taken within one spin.", "Excitations within a partly filled d shell can absorb light far below this gap.", "Coordinates of k are in the reciprocal axes of the conventional cell.", "The remaining notes are on the crystal's structure and ground state.", "r²SCAN+rVV10 can choose the wrong magnetic order, or give one to a crystal that really has none."], "caution": "The crystal's structure or ground state is in some doubt; see the notes after the results.", "values": {"band_gap_eV": 3.68, "gap_type": "indirect", "valence_top_at": "Γ", "conduction_bottom_at": "zone-boundary point k = (0, 1, 0)", "least_direct_gap_eV": 3.79, "least_direct_gap_at": "Γ"}, "structure": {"cell": {"a": 8.205, "b": 11.167, "c": 10.724, "beta": 103.46}, "sites": [["Co", "4a", -0.0094, 0.1798, -0.0009], ["C", "4a", 0.1113, 0.2453, 0.526], ["C", "4a", 0.3364, 0.0359, 0.0796], ["N", "4a", 0.0027, 0.1868, 0.577], ["N", "4a", 0.0672, 0.2793, 0.404], ["N", "4a", 0.288, -0.0018, 0.458], ["N", "4a", 0.4937, 0.0166, 0.1427], ["H", "4a", 0.0337, 0.1593, 0.6692], ["H", "4a", 0.0387, 0.4439, 0.7288], ["H", "4a", 0.0752, 0.4748, 0.0994], ["H", "4a", 0.1655, 0.0053, 0.9118], ["H", "4a", 0.1481, 0.3279, 0.3659], ["H", "4a", 0.3677, 0.044, 0.4159], ["H", "4a", 0.3834, 0.3289, 0.0265], ["H", "4a", 0.4524, 0.2396, 0.8482], ["S", "4a", 0.1988, 0.1021, 0.1577], ["S", "4a", 0.3058, 0.2798, 0.6209], ["Cl", "4a", 0.1083, 0.3378, 0.9208], ["Cl", "4a", 0.3841, 0.4392, 0.331]], "relaxed_in": "r²SCAN+rVV10", "starting_structure": "a calculated one from the Materials Cloud three-dimensional crystals database, as copied in the data set Massive Atomic Diversity"}, "ground_state": {"method": "r²SCAN+rVV10", "program": "dft", "energy_above_hull_meV_per_atom": 115, "band_gap_eV": 1.72, "magnetic_order": "ferromagnetic", "kind_of_order_is_decided_in_this_method": false}, "notes_on_the_results": {"notes": ["Both edges belong to the minority spin.", "The remaining notes are on the crystal's structure and ground state.", "The magnetic order is undecided, since the lowest states are too close to rank with confidence.", "The gap depends on the order: in r²SCAN+rVV10 and on the same k-points, another state, with opposed spins and no net moment, has a gap that is 0.09 eV wider."]}, "run_times": {"this_property": ["HSE06 single point with band energies (38 atoms, 18 k-points, bands at 4 k-points, spin-polarised): 51 s on 16 vCPUs (AMD EPYC)."]}}